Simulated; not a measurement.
{"formula": "Y2Ni2Ag3", "space_group": "Cmmm", "property": "orbital make-up of the electronic states", "method": {"name": "r²SCAN, with Löwdin's projections of the states", "program": "our DFT code", "known_error": "In our tests on 61 crystals, our DFT code and VASP agreed within 0.05 eV on a centre and 1 point on a share nine times in ten, but another choice of orbitals often changes a share by 10 to 60% of itself, and typically moves a centre by 0.1 eV, or by 0.3 for an early metal's d and 0.7 for a metal's p."}, "notes": ["Our DFT code projects the states on free atoms' orbitals, made orthogonal by Löwdin's method, and our own script averages over energy, so counts and shares are approximate.", "A shell's centre is the mean energy of the middle 80% of its filled states, over all its element's atoms, and its marks are the means around their 10% and 90% points. Its count includes its share of the bonds, so a formally empty shell has one too.", "Energies are from the Fermi level, and states are counted down to −12 eV, or −17 for Y 4d. A shell may have gaps between its marks, so its centre is a mean and needn't be a level. Weight in a distant band can pull a mark far out, and the centre too.", "Densities of states are of both spins, and are converged to about 5%, except beside narrow peaks and in dips. Those at the Fermi level are averaged over about 0.1 eV, so beside a steep edge they take in its tail.", "The rest of the states lies in shells that aren't named, such as most elements' outer s, or in no orbital, as between the atoms. Most metals' empty p shells aren't projected on, so their neighbours' counts and shares take in part of that weight.", "The d shell of Y is wide enough to take in part of the neighbours' states, so its weight in the filled states and at the Fermi level can be too high."], "structure": {"cell": {"a": 3.77, "b": 19.295, "c": 3.631}, "sites": [["Y", "4i", 0, 0.164, 0], ["Ni", "4j", 0, 0.2864, 0.5], ["Ag", "2a", 0, 0, 0], ["Ag", "4j", 0, 0.4286, 0.5]], "relaxed_in": "r²SCAN", "starting_structure": "a calculated one from the Alexandria database"}, "values": {"filled_shells": {"Y 4d": {"electrons_per_atom": 2.2, "centre_eV": -2.37, "lower_mark_eV": -4.9, "upper_mark_eV": -0.5}, "Ni 3d": {"electrons_per_atom": 8.9, "centre_eV": -1.92, "lower_mark_eV": -2.9, "upper_mark_eV": -0.9}, "Ag 4d": {"electrons_per_atom": 9.8, "centre_eV": -4.96, "lower_mark_eV": -5.9, "upper_mark_eV": -3.9}}, "states_at_the_fermi_level_per_eV_per_atom": 0.49, "mean_states_per_eV_per_atom_in_ranges_from_the_fermi_level": {"−1.5 to 0 eV": 0.92, "−0.3 to 0 eV": 0.49, "0 to 0.3 eV": 0.54, "0 to 1.5 eV": 0.53}, "shares_at_the_fermi_level_percent": {"Ni 3d": 33, "Y 4d": 32, "Ag 4d": 3, "the rest": 32}, "states_at_the_fermi_level_per_eV_per_atom_of_its_element": {"Y 4d": 0.54, "Ni 3d": 0.57, "Ag 4d": 0.031}}, "ground_state": {"method": "r²SCAN", "program": "our DFT code", "energy_above_hull_meV_per_atom": 40, "magnetic_order": "none"}, "notes_on_the_results": {"notes": ["Within 1.5 eV of the Fermi level the density of states, per eV and atom and averaged over about 0.1 eV, is highest (2.19) at −1.40 eV. It stays above half of that from −1.68 to −1.02 eV, which reaches beyond those 1.5 eV. Within 1.5 eV of the Fermi level it is lowest (0.39) at −0.80 eV."]}, "run_times": {"this_property": ["Our DFT code, r²SCAN single point with density of states (7 atoms, 10×10×10 k-mesh, 18×18×18 k-mesh for the density of states): 44 s on 16 vCPUs (AMD EPYC)."]}}